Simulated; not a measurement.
{"formula": "MnSiO3", "space_group": "P-1", "property": "Raman spectrum", "method": {"name": "harmonic modes at Γ, from force constants by displacements in r²SCAN+U, and Raman tensors by perturbation theory in PBEsol, with Placzek's formula for a powder's areas at 532 nm and 300 K, off resonance", "program": "The DFT code, with our own scripts for the modes, their symmetries and their areas", "known_error": "In our tests on 11 magnets with a gap, ten of them with a U, half of 62 measured Raman lines were met within 1.2%, and nine in ten within 3.8%."}, "notes": ["Strongest means of largest area. Widths aren't calculated, and a narrow line may stand taller.", "At third order the DFT code takes a magnet only in a GGA without a U, whose gap is usually far too narrow, and the response may then be several times too large. So the lines' areas, the permittivity and any longitudinal frequency are unsettled, and nothing that rests on them counts as a value.", "Only a few kinds of bond are examined in naming a mode's motion, so it may also stretch others.", "The magnetic order has less symmetry than the atoms, and the modes are averaged over its domains, so any splitting that it causes is left out.", "Scattering by magnons is left out.", "The remaining notes are on the crystal's structure and ground state.", "In our tests on oxides of divalent Mn or Ni, the gap in r²SCAN with a U was mostly too narrow, by up to 1.8 eV.", "r²SCAN+U can choose the wrong magnetic order, or give one to a crystal that really has none."], "caution": "Some of these results are doubtful; see the notes after them.", "values": {"lines_allowed_by_symmetry": 75, "strongest_line_cm-1": null, "strongest_line_percent_of_area": null, "strongest_line_efficiency_1e-9_per_cm_per_sr": null, "total_efficiency_1e-9_per_cm_per_sr": null, "lines": [{"frequency_cm-1": 62, "symmetry": "Ag", "area_percent_of_strongest": null, "kinetic_energy_and_motion": "Mn 64%, O 26%"}, {"frequency_cm-1": 77, "symmetry": "Ag", "area_percent_of_strongest": null, "kinetic_energy_and_motion": "Mn 50%, O 40%"}, {"frequency_cm-1": 92, "symmetry": "Ag", "area_percent_of_strongest": null, "kinetic_energy_and_motion": "Mn 53%, O 33%"}, {"frequency_cm-1": 98, "symmetry": "Ag", "area_percent_of_strongest": null, "kinetic_energy_and_motion": "O 46%, Mn 38%, Si 15%"}, {"frequency_cm-1": 107, "symmetry": "Ag", "area_percent_of_strongest": null, "kinetic_energy_and_motion": "Mn 68%, O 19%"}, {"frequency_cm-1": 113, "symmetry": "Ag", "area_percent_of_strongest": null, "kinetic_energy_and_motion": "O 48%, Mn 37%"}, {"frequency_cm-1": 122, "symmetry": "Ag", "area_percent_of_strongest": null, "kinetic_energy_and_motion": "Mn 59%, O 28%"}, {"frequency_cm-1": 126, "symmetry": "Ag", "area_percent_of_strongest": null, "kinetic_energy_and_motion": "Mn 60%, O 28%"}, {"frequency_cm-1": 133, "symmetry": "Ag", "area_percent_of_strongest": null, "kinetic_energy_and_motion": "Mn 76%, O 18%"}, {"frequency_cm-1": 138, "symmetry": "Ag", "area_percent_of_strongest": null, "kinetic_energy_and_motion": "Mn 64%, O 32%"}, {"frequency_cm-1": 144, "symmetry": "Ag", "area_percent_of_strongest": null, "kinetic_energy_and_motion": "Mn 72%, O 20%"}, {"frequency_cm-1": 153, "symmetry": "Ag", "area_percent_of_strongest": null, "kinetic_energy_and_motion": "O 58%, Mn 31%"}, {"frequency_cm-1": 158, "symmetry": "Ag", "area_percent_of_strongest": null, "kinetic_energy_and_motion": "Mn 49%, O 38%"}, {"frequency_cm-1": 161, "symmetry": "Ag", "area_percent_of_strongest": null, "kinetic_energy_and_motion": "Mn 44%, O 38%, Si 18%"}, {"frequency_cm-1": 168, "symmetry": "Ag", "area_percent_of_strongest": null, "kinetic_energy_and_motion": "Mn 49%, O 40%"}, {"frequency_cm-1": 173, "symmetry": "Ag", "area_percent_of_strongest": null, "kinetic_energy_and_motion": "Mn 72%, O 20%"}, {"frequency_cm-1": 179, "symmetry": "Ag", "area_percent_of_strongest": null, "kinetic_energy_and_motion": "Mn 50%, O 38%"}, {"frequency_cm-1": 192, "symmetry": "Ag", "area_percent_of_strongest": null, "kinetic_energy_and_motion": "O 43%, Mn 42%, Si 15%"}, {"frequency_cm-1": 199, "symmetry": "Ag", "area_percent_of_strongest": null, "kinetic_energy_and_motion": "Mn 58%, O 33%"}, {"frequency_cm-1": 202, "symmetry": "Ag", "area_percent_of_strongest": null, "kinetic_energy_and_motion": "O 61%, Mn 29%"}, {"frequency_cm-1": 212, "symmetry": "Ag", "area_percent_of_strongest": null, "kinetic_energy_and_motion": "O 51%, Mn 37%"}, {"frequency_cm-1": 219, "symmetry": "Ag", "area_percent_of_strongest": null, "kinetic_energy_and_motion": "O 46%, Mn 42%"}, {"frequency_cm-1": 226, "symmetry": "Ag", "area_percent_of_strongest": null, "kinetic_energy_and_motion": "O 63%, Mn 32%"}, {"frequency_cm-1": 233, "symmetry": "Ag", "area_percent_of_strongest": null, "kinetic_energy_and_motion": "O 48%, Mn 35%, Si 18%"}, {"frequency_cm-1": 238, "symmetry": "Ag", "area_percent_of_strongest": null, "kinetic_energy_and_motion": "O 66%, Mn 24%"}, {"frequency_cm-1": 247, "symmetry": "Ag", "area_percent_of_strongest": null, "kinetic_energy_and_motion": "O 72%, Mn 17%"}, {"frequency_cm-1": 252, "symmetry": "Ag", "area_percent_of_strongest": null, "kinetic_energy_and_motion": "O 67%, Mn 26%"}, {"frequency_cm-1": 256, "symmetry": "Ag", "area_percent_of_strongest": null, "kinetic_energy_and_motion": "O 68%, Mn 19%"}, {"frequency_cm-1": 266, "symmetry": "Ag", "area_percent_of_strongest": null, "kinetic_energy_and_motion": "O 68%, Mn 23%"}, {"frequency_cm-1": 270, "symmetry": "Ag", "area_percent_of_strongest": null, "kinetic_energy_and_motion": "O 72%, Mn 18%"}, {"frequency_cm-1": 276, "symmetry": "Ag", "area_percent_of_strongest": null, "kinetic_energy_and_motion": "O 72%, Mn 17%"}, {"frequency_cm-1": 295, "symmetry": "Ag", "area_percent_of_strongest": null, "kinetic_energy_and_motion": "O 62%, Mn 24%"}, {"frequency_cm-1": 311, "symmetry": "Ag", "area_percent_of_strongest": null, "kinetic_energy_and_motion": "O 80%"}, {"frequency_cm-1": 320, "symmetry": "Ag", "area_percent_of_strongest": null, "kinetic_energy_and_motion": "O 86%"}, {"frequency_cm-1": 323, "symmetry": "Ag", "area_percent_of_strongest": null, "kinetic_energy_and_motion": "O 78%, Si 15%"}, {"frequency_cm-1": 328, "symmetry": "Ag", "area_percent_of_strongest": null, "kinetic_energy_and_motion": "O 76%"}, {"frequency_cm-1": 347, "symmetry": "Ag", "area_percent_of_strongest": null, "kinetic_energy_and_motion": "O 76%"}, {"frequency_cm-1": 356, "symmetry": "Ag", "area_percent_of_strongest": null, "kinetic_energy_and_motion": "O 79%"}, {"frequency_cm-1": 370, "symmetry": "Ag", "area_percent_of_strongest": null, "kinetic_energy_and_motion": "O 75%, Si 17%"}, {"frequency_cm-1": 381, "symmetry": "Ag", "area_percent_of_strongest": null, "kinetic_energy_and_motion": "O 79%, Si 18%"}, {"frequency_cm-1": 395, "symmetry": "Ag", "area_percent_of_strongest": null, "kinetic_energy_and_motion": "O 67%, Si 27%"}, {"frequency_cm-1": 403, "symmetry": "Ag", "area_percent_of_strongest": null, "kinetic_energy_and_motion": "O 86%"}, {"frequency_cm-1": 414, "symmetry": "Ag", "area_percent_of_strongest": null, "kinetic_energy_and_motion": "O 70%, Si 26%"}, {"frequency_cm-1": 429, "symmetry": "Ag", "area_percent_of_strongest": null, "kinetic_energy_and_motion": "O 75%, Si 21%"}, {"frequency_cm-1": 452, "symmetry": "Ag", "area_percent_of_strongest": null, "kinetic_energy_and_motion": "O 75%, Si 22%"}, {"frequency_cm-1": 463, "symmetry": "Ag", "area_percent_of_strongest": null, "kinetic_energy_and_motion": "O 71%, Si 25%"}, {"frequency_cm-1": 466, "symmetry": "Ag", "area_percent_of_strongest": null, "kinetic_energy_and_motion": "O 77%, Si 21%"}, {"frequency_cm-1": 473, "symmetry": "Ag", "area_percent_of_strongest": null, "kinetic_energy_and_motion": "O 75%, Si 20%"}, {"frequency_cm-1": 488, "symmetry": "Ag", "area_percent_of_strongest": null, "kinetic_energy_and_motion": "O 86%"}, {"frequency_cm-1": 499, "symmetry": "Ag", "area_percent_of_strongest": null, "kinetic_energy_and_motion": "O 73%, Si 22%"}, {"frequency_cm-1": 503, "symmetry": "Ag", "area_percent_of_strongest": null, "kinetic_energy_and_motion": "O 79%, Si 19%"}, {"frequency_cm-1": 507, "symmetry": "Ag", "area_percent_of_strongest": null, "kinetic_energy_and_motion": "O 71%, Si 25%"}, {"frequency_cm-1": 536, "symmetry": "Ag", "area_percent_of_strongest": null, "kinetic_energy_and_motion": "O 76%, Si 21%"}, {"frequency_cm-1": 547, "symmetry": "Ag", "area_percent_of_strongest": null, "kinetic_energy_and_motion": "O 78%, Si 18%"}, {"frequency_cm-1": 564, "symmetry": "Ag", "area_percent_of_strongest": null, "kinetic_energy_and_motion": "O 72%, Si 25%"}, {"frequency_cm-1": 657, "symmetry": "Ag", "area_percent_of_strongest": null, "kinetic_energy_and_motion": "O 66%, Si 34%"}, {"frequency_cm-1": 665, "symmetry": "Ag", "area_percent_of_strongest": null, "kinetic_energy_and_motion": "O 61%, Si 38%"}, {"frequency_cm-1": 680, "symmetry": "Ag", "area_percent_of_strongest": null, "kinetic_energy_and_motion": "O 59%, Si 40%"}, {"frequency_cm-1": 727, "symmetry": "Ag", "area_percent_of_strongest": null, "kinetic_energy_and_motion": "Si 73%, O 27%; stretches Si–O"}, {"frequency_cm-1": 743, "symmetry": "Ag", "area_percent_of_strongest": null, "kinetic_energy_and_motion": "Si 69%, O 31%; stretches Si–O"}, {"frequency_cm-1": 869, "symmetry": "Ag", "area_percent_of_strongest": null, "kinetic_energy_and_motion": "O 74%, Si 26%; stretches Si–O"}, {"frequency_cm-1": 884, "symmetry": "Ag", "area_percent_of_strongest": null, "kinetic_energy_and_motion": "O 70%, Si 30%; stretches Si–O"}, {"frequency_cm-1": 905, "symmetry": "Ag", "area_percent_of_strongest": null, "kinetic_energy_and_motion": "O 64%, Si 36%; stretches Si–O"}, {"frequency_cm-1": 926, "symmetry": "Ag", "area_percent_of_strongest": null, "kinetic_energy_and_motion": "O 65%, Si 35%; stretches Si–O"}, {"frequency_cm-1": 950, "symmetry": "Ag", "area_percent_of_strongest": null, "kinetic_energy_and_motion": "O 72%, Si 28%; stretches Si–O"}, {"frequency_cm-1": 970, "symmetry": "Ag", "area_percent_of_strongest": null, "kinetic_energy_and_motion": "O 66%, Si 34%; stretches Si–O"}, {"frequency_cm-1": 975, "symmetry": "Ag", "area_percent_of_strongest": null, "kinetic_energy_and_motion": "O 64%, Si 36%; stretches Si–O"}, {"frequency_cm-1": 983, "symmetry": "Ag", "area_percent_of_strongest": null, "kinetic_energy_and_motion": "O 65%, Si 35%; stretches Si–O"}, {"frequency_cm-1": 988, "symmetry": "Ag", "area_percent_of_strongest": null, "kinetic_energy_and_motion": "O 61%, Si 38%; stretches Si–O"}, {"frequency_cm-1": 997, "symmetry": "Ag", "area_percent_of_strongest": null, "kinetic_energy_and_motion": "O 58%, Si 42%; stretches Si–O"}, {"frequency_cm-1": 1014, "symmetry": "Ag", "area_percent_of_strongest": null, "kinetic_energy_and_motion": "O 66%, Si 34%; stretches Si–O"}, {"frequency_cm-1": 1022, "symmetry": "Ag", "area_percent_of_strongest": null, "kinetic_energy_and_motion": "O 73%, Si 27%; stretches Si–O"}, {"frequency_cm-1": 1034, "symmetry": "Ag", "area_percent_of_strongest": null, "kinetic_energy_and_motion": "O 73%, Si 27%; stretches Si–O"}, {"frequency_cm-1": 1050, "symmetry": "Ag", "area_percent_of_strongest": null, "kinetic_energy_and_motion": "O 78%, Si 22%; stretches Si–O"}, {"frequency_cm-1": 1124, "symmetry": "Ag", "area_percent_of_strongest": null, "kinetic_energy_and_motion": "O 82%, Si 18%; stretches Si–O"}], "optical_modes_by_where_symmetry_allows_them": {"Raman": "75Ag", "infrared": "72Au"}, "mean_electronic_permittivity_in_PBEsol": null}, "structure": {"cell": {"a": 6.706, "b": 7.642, "c": 11.86, "alpha": 105.6, "beta": 92.3, "gamma": 94.4}, "sites": [["Mn", "2i", 0.0285, 0.1229, 0.1467], ["Mn", "2i", 0.1296, 0.316, 0.4455], ["Mn", "2i", 0.1851, 0.5089, 0.7292], ["Mn", "2i", 0.2004, 0.6986, 0.0278], ["Mn", "2i", 0.3464, 0.9657, 0.2925], ["Si", "2i", 0.1507, 0.076, 0.6538], ["Si", "2i", 0.2456, 0.2545, 0.9091], ["Si", "2i", 0.2989, 0.5486, 0.2662], ["Si", "2i", 0.3628, 0.7404, 0.5335], ["Si", "2i", 0.4967, 0.2237, 0.1226], ["O", "2i", 0.0426, 0.0441, 0.3187], ["O", "2i", 0.0587, 0.1544, 0.9587], ["O", "2i", 0.1063, 0.2515, 0.6107], ["O", "2i", 0.11, 0.4053, 0.2689], ["O", "2i", 0.1858, 0.4511, 0.9032], ["O", "2i", 0.1954, 0.5995, 0.5658], ["O", "2i", 0.2603, 0.6961, 0.1951], ["O", "2i", 0.2664, 0.7982, 0.8704], ["O", "2i", 0.2824, 0.9449, 0.5589], ["O", "2i", 0.2984, 0.1398, 0.7765], ["O", "2i", 0.339, 0.0696, 0.1435], ["O", "2i", 0.3897, 0.6762, 0.3932], ["O", "2i", 0.4196, 0.23, 0.3997], ["O", "2i", 0.4481, 0.2587, 0.9927], ["O", "2i", 0.484, 0.4265, 0.2161]], "relaxed_in": "r²SCAN+U (U = 1.7 eV on Mn)", "starting_structure": "a measured one from the Crystallography Open Database"}, "ground_state": {"method": "r²SCAN+U", "program": "dft", "energy_above_hull_meV_per_atom": 0, "magnetic_order": "ferrimagnetic", "kind_of_order_is_decided_in_this_method": false}, "notes_on_the_results": {"notes": ["By the unsettled areas, the line of largest area, at 657 cm⁻¹ and of symmetry Ag, has an efficiency of 62.4 × 10⁻⁹ per cm and steradian, and 15% of the area of all the lines. Together, they have 421 × 10⁻⁹ per cm and steradian.", "The line at 970 cm⁻¹ is 83% as strong as the strongest, so a small error could make them change places.", "In the vibration at 657 cm⁻¹, with the largest move of an atom taken as 0.1 Å, the first-order changes of length include 0.00 to +0.09 Å for Si–O (1.60 to 1.66 Å long, and changing most at 1.66) and −0.09 to +0.01 Å for Mn–O (2.01 to 2.40 Å long, and changing most at 2.27).", "For the three strongest lines by the unsettled areas, the sites with at least 15% of the kinetic energy are: O14 (18%) and O15 (18%) in the Ag line at 657 cm⁻¹; none in the Ag line at 970 cm⁻¹; O13 (22%) in the Ag line at 988 cm⁻¹. An element's sites are numbered in the structure's order.", "With a least direct gap of only 1.86 eV in PBEsol, the Raman strengths are rough, and in our test a gap of 1.2 eV gave ZnO the wrong strongest line. They grow fast as a gap narrows, so any error in the gap shows in them, and a laser of 2.33 eV that is near the real gap, or above it, gives other strengths, by resonance.", "A separate calculation of its harmonic spectrum, by frozen waves, found no imaginary mode at its own wavevectors.", "The remaining notes are on the crystal's structure and ground state.", "The magnetic order is undecided, since the lowest states are too close to rank with confidence.", "The gap depends on the order: in r²SCAN+U and on the same k-points, another state, with opposed spins and no net moment, has a gap that is 0.08 eV wider."]}, "run_times": {"this_property": ["r²SCAN+U finite-difference Γ-point phonons with their ground state (50 atoms, 18 k-points, spin-polarised): 3.4 h on 16 vCPUs (AMD EPYC).", "PBEsol single point, 2 runs (50 atoms, spin-polarised): 20 s (18 k-points) and 85 s (84 k-points) on 16 vCPUs (AMD EPYC).", "PBEsol DFPT Raman tensors and χ⁽²⁾ with their ground state (50 atoms, 24 k-points, 32-point k-mesh for the field's response in a reduced basis, spin-polarised): 66 min on 32 vCPUs (AMD EPYC).", "PBEsol single point with band energies, 2 runs (50 atoms, 84 k-points, spin-polarised): 93 s (bands at 36 k-points) and 2.2 min (bands at 96 k-points) on 16 vCPUs (AMD EPYC).", "Together these used 90 vCPU-hours."]}}